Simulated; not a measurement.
{"formula": "CaPd4Si2", "space_group": "P4_2/mnm", "property": "electric field gradients and quadrupole couplings", "method": {"name": "r²SCAN", "program": "our DFT code", "known_error": "In our tests on 74 crystals, 83 quadrupole couplings of various elements lay typically 10% from the measured ones, and within 25% four times in five, though small ones can be far off."}, "notes": ["The gradients are for atoms at rest. Vzz is the tensor's principal value of largest size. A coupling is the size of eQVzz/h, for the isotope's tabulated quadrupole moment Q (Stone, IAEA, INDC(NDS)-0833, 2021).", "The gradient at Pd is what is left of large parts that cancel. In our repeats of gradients over 0.3 × 10²¹ V/m² that passed our other checks, our DFT code's and VASP's sizes differed by over a quarter at 3 of 36 sites of Pd and 12 of 55 of Pt."], "caution": "Some of these results are doubtful; see the notes after them.", "values": {"sites": {"Ca": {"Vzz_1e21_V_per_m2": 1.73, "asymmetry": 0.75, "Vzz_axis": "at right angles to c", "isotope": "43Ca", "quadrupole_coupling_size_MHz": 1.71, "highest_NQR_line_MHz": 0.344}, "Pd": {"Vzz_1e21_V_per_m2": -5.48, "asymmetry": 0.07, "isotope": "105Pd", "quadrupole_coupling_size_MHz": 87.5, "highest_NQR_line_MHz": 26.2}, "Si": {"Vzz_1e21_V_per_m2": 1.53, "asymmetry": 0.33}}}, "structure": {"cell": {"a": 7.831, "c": 3.728}, "sites": [["Ca", "2a", 0, 0, 0], ["Pd", "8i", 0.1774, 0.5741, 0], ["Si", "4f", 0.2707, 0.2707, 0]], "relaxed_in": "r²SCAN", "starting_structure": "a calculated one from the Alexandria database"}, "ground_state": {"method": "r²SCAN", "program": "our DFT code", "energy_above_hull_meV_per_atom": 21, "magnetic_order": "none"}, "notes_on_the_results": {"notes": ["At Pd and Si, a coarser mesh of k-points may change the gradient by up to a quarter, or by 0.04 × 10²¹ V/m² where it is small."]}, "run_times": {"this_property": ["Our DFT code, r²SCAN single point with electric field gradients (14 atoms, 792 k-points): 14 s on 16 vCPUs (AMD EPYC).", "Our DFT code, r²SCAN single point with electric field gradients (14 atoms, 400 k-points): 25 s on 4 vCPUs (AMD EPYC).", "Together these used 5.4 vCPU-minutes."]}}